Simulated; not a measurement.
{"formula": "NaCuO", "space_group": "I4/mmm", "property": "elastic stiffness", "method": {"name": "r²SCAN, from the stresses under strains of about 1% with the atoms relaxed, at 0 K", "program": "dft", "known_error": "In our tests of r²SCAN on semiconductors and insulators without moments, the bulk modulus was typically 6% from the measured one (167 crystals), and the shear modulus 4%, mostly too high (57)."}, "notes": ["The constants are the independent ones, in Voigt's notation, with x along a and y in the plane of a and b.", "The first three moduli are a polycrystal's, as Hill's means of Reuss's and Voigt's bounds, and they give the sound speeds and the Debye temperature. The hydrostatic bulk modulus is a single crystal's, in the limit of zero pressure. The minimum conductivity is Cahill's estimate of what vibrations alone would carry in the same solid fully disordered, at high temperature, and isn't the crystal's.", "An elastically stable crystal can still have unstable vibrations.", "The remaining notes are on the crystal's structure and ground state.", "r²SCAN puts Cu's and Ag's filled d levels too high, so such a compound's gap is typically 0.8 to 1.5 eV too narrow, and can close."], "values": {"bulk_modulus_GPa": 52.5, "shear_modulus_GPa": 24.6, "young_modulus_GPa": 63.8, "poisson_ratio": 0.3, "elastically_stable": true, "elastic_constants_GPa": {"C11": 98.0, "C12": 49.9, "C13": 23.5, "C33": 88.4, "C44": 15.9, "C66": 37.7}, "density_g_per_cm3": 3.82, "hydrostatic_bulk_modulus_GPa": 51.9, "bulk_modulus_bounds_GPa": [51.9, 53.1], "shear_modulus_bounds_GPa": [22.7, 26.4], "universal_anisotropy_index": 0.83, "bulk_over_shear_modulus": 2.14, "young_moduli_along_x_y_z_GPa": [71.0, 71.0, 80.9], "linear_compressibilities_along_x_y_z_per_TPa": [5.42, 5.42, 8.43], "longitudinal_sound_speed_km_per_s": 4.73, "transverse_sound_speed_km_per_s": 2.54, "mean_sound_speed_km_per_s": 2.83, "debye_temperature_K": 343, "minimum_lattice_thermal_conductivity_W_per_m_K": 0.9}, "structure": {"cell": {"a": 8.748, "c": 4.665}, "sites": [["Na", "8i", 0.3268, 0, 0], ["Cu", "8h", 0.3511, 0.3511, 0], ["O", "8j", 0.2052, 0.5, 0]], "relaxed_in": "r²SCAN", "starting_structure": "a measured one from the Crystallography Open Database"}, "ground_state": {"method": "r²SCAN", "program": "dft", "energy_above_hull_meV_per_atom": 0, "magnetic_order": "none"}, "run_times": {"this_property": ["r²SCAN relaxation in a fixed cell for the elastic constants, 4 runs (12 atoms, 160 k-points): from 9 s to 15 s (both of those: 3 steps) on 16 vCPUs (AMD EPYC), summing to 47 s.", "r²SCAN relaxation in a fixed cell for the elastic constants (12 atoms, 160 k-points, 1 step): 14 s on 4 vCPUs (AMD EPYC).", "Together these used 13 vCPU-minutes."]}}